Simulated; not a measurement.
{"formula": "RbK2PtO2", "space_group": "Pnnm", "property": "Bader charges", "method": {"name": "r²SCAN, with Bader's analysis of the density", "program": "our DFT code", "known_error": "In our tests on over 100 crystals, our DFT code's and VASP's mean charges of an element differed by 0.01 e in the median, and by about 0.3 e at most, in perchlorates, where our DFT code's match a calculation with all the electrons."}, "notes": ["A Bader charge is not an oxidation state: in a salt it's usually smaller, and in an alloy it also counts how the atoms share the space.", "Our own script averages the atoms' charges, and gives any maximum of the density on a bond between two like atoms of a non-metal or metalloid to those atoms.", "The values leave out spin–orbit coupling.", "The remaining notes are on the crystal's structure and ground state.", "The magnetic orders were compared without spin–orbit coupling, which is strong on Pt, and can change which is lowest.", "r²SCAN can choose the wrong magnetic order, or give one to a crystal that really has none."], "caution": "The crystal's structure or ground state is in some doubt; see the notes after the results.", "values": {"mean_charges_e": {"Rb": 0.81, "K": 0.8, "Pt": -0.04, "O": -1.18}, "mean_basin_volumes_Å3": {"Rb": 27.8, "K": 20.8, "Pt": 34.6, "O": 17.6}}, "structure": {"cell": {"a": 5.863, "b": 10.538, "c": 4.503}, "sites": [["Rb", "2a", 0, 0, 0], ["K", "4g", 0.4113, 0.2267, 0], ["Pt", "2c", 0, 0.5, 0], ["O", "4g", 0.2428, 0.6249, 0]], "relaxed_in": "r²SCAN", "starting_structure": "a calculated one from the Alexandria database"}, "ground_state": {"method": "r²SCAN", "program": "our DFT code", "energy_above_hull_meV_per_atom": 0, "magnetic_order": "ferromagnetic", "kind_of_order_is_decided_in_this_method": false}, "notes_on_the_results": {"notes": ["The remaining notes are on the crystal's structure and ground state.", "The magnetic order is undecided, since the lowest states are too close to rank with confidence.", "The gap depends on the order: in r²SCAN and on the same k-points, another state, with opposed spins and no net moment, has a gap that is 0.11 eV wider.", "Without a U, the gap in r²SCAN of a compound with moments on an open d shell can be several times too narrow."]}, "run_times": {"this_property": ["Our DFT code, r²SCAN single point with Bader charges (12 atoms, 144 k-points, spin-polarised): 86 s on 4 vCPUs (Intel Xeon)."]}}